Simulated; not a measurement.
{"formula": "C14H13NO", "space_group": "Pc", "property": "electric field gradients and quadrupole couplings", "method": {"name": "r²SCAN+rVV10", "program": "dft", "known_error": "In our tests on 74 crystals, 83 quadrupole couplings of various elements lay typically 10% from the measured ones, and within 25% four times in five, though small ones can be far off."}, "notes": ["The gradients are for atoms at rest. Vzz is the tensor's principal value of largest size. A coupling is the size of eQVzz/h, for the isotope's tabulated quadrupole moment Q (Stone, IAEA, INDC(NDS)-0833, 2021). A site's number counts its element's sites in the structure's order.", "Our tests had no ²H, and no ¹⁴N in a molecule. Where water or a CH₃, NH₃ or NH₄ group turns, a measured coupling is an average, and can be far smaller.", "The remaining notes are on the crystal's structure and ground state.", "In a crystal of molecules, the gap in r²SCAN+rVV10 was typically 35 to 45% narrower than by G₀W₀ in our tests."], "structure": {"cell": {"a": 12.809, "b": 5.155, "c": 7.888, "beta": 97.27}, "sites": [["C", "2a", 0, 0.029, 0], ["C", "2a", 0.0024, 0.4175, 0.8308], ["C", "2a", 0.1043, 0.0669, 0.0637], ["C", "2a", 0.1073, 0.4533, 0.8956], ["C", "2a", 0.1611, 0.2802, 0.013], ["C", "2a", 0.2709, 0.3279, 0.0767], ["C", "2a", 0.3297, 0.1881, 0.1981], ["C", "2a", 0.4402, 0.2261, 0.2611], ["C", "2a", 0.4901, 0.046, 0.3778], ["C", "2a", 0.5015, 0.4302, 0.2094], ["C", "2a", 0.596, 0.0648, 0.4392], ["C", "2a", 0.6072, 0.4502, 0.2704], ["C", "2a", 0.6559, 0.2674, 0.3852], ["C", "2a", 0.9482, 0.2032, 0.8825], ["H", "2a", 0.1416, 0.0747, 0.6535], ["H", "2a", 0.1489, 0.3798, 0.3543], ["H", "2a", 0.3062, 0.4921, 0.0181], ["H", "2a", 0.2937, 0.0246, 0.256], ["H", "2a", 0.4446, 0.1135, 0.9196], ["H", "2a", 0.4669, 0.4231, 0.621], ["H", "2a", 0.6322, 0.0793, 0.0285], ["H", "2a", 0.6527, 0.3881, 0.7313], ["H", "2a", 0.7847, 0.2421, 0.5664], ["H", "2a", 0.7961, 0.4538, 0.4104], ["H", "2a", 0.8195, -0.0022, 0.8582], ["H", "2a", 0.9591, 0.1397, 0.5394], ["H", "2a", 0.9633, 0.4457, 0.239], ["O", "2a", 0.8454, 0.1677, 0.8165], ["N", "2a", 0.7652, 0.2802, 0.4395]], "relaxed_in": "r²SCAN+rVV10", "starting_structure": "a measured one from the Crystallography Open Database"}, "values": {"sites": {"C1": {"Vzz_1e21_V_per_m2": 2.13, "asymmetry": 0.3}, "C2": {"Vzz_1e21_V_per_m2": 1.93, "asymmetry": 0.36}, "C3": {"Vzz_1e21_V_per_m2": 2.93, "asymmetry": 0.05}, "C4": {"Vzz_1e21_V_per_m2": 3.05, "asymmetry": 0.03}, "C5": {"Vzz_1e21_V_per_m2": 2.35, "asymmetry": 0.28}, "C6": {"Vzz_1e21_V_per_m2": 2.43, "asymmetry": 0.55}, "C7": {"Vzz_1e21_V_per_m2": 2.45, "asymmetry": 0.54}, "C8": {"Vzz_1e21_V_per_m2": 2.4, "asymmetry": 0.28}, "C9": {"Vzz_1e21_V_per_m2": 3.08, "asymmetry": 0.09}, "C10": {"Vzz_1e21_V_per_m2": 2.93, "asymmetry": 0.05}, "C11": {"Vzz_1e21_V_per_m2": 2.12, "asymmetry": 0.3}, "C12": {"Vzz_1e21_V_per_m2": 2.18, "asymmetry": 0.32}, "C13": {"Vzz_1e21_V_per_m2": -2.95, "asymmetry": 0.43}, "C14": {"Vzz_1e21_V_per_m2": -3.62, "asymmetry": 0.17}, "H1": {"Vzz_1e21_V_per_m2": 2.85, "asymmetry": 0.06, "isotope": "2H", "quadrupole_coupling_size_MHz": 0.197, "highest_NQR_line_MHz": 0.151}, "H2": {"Vzz_1e21_V_per_m2": 2.87, "asymmetry": 0.07, "isotope": "2H", "quadrupole_coupling_size_MHz": 0.198, "highest_NQR_line_MHz": 0.152}, "H3": {"Vzz_1e21_V_per_m2": 2.8, "asymmetry": 0.08, "isotope": "2H", "quadrupole_coupling_size_MHz": 0.193, "highest_NQR_line_MHz": 0.149}, "H4": {"Vzz_1e21_V_per_m2": 2.8, "asymmetry": 0.08, "isotope": "2H", "quadrupole_coupling_size_MHz": 0.193, "highest_NQR_line_MHz": 0.149}, "H5": {"Vzz_1e21_V_per_m2": 2.86, "asymmetry": 0.07, "isotope": "2H", "quadrupole_coupling_size_MHz": 0.198, "highest_NQR_line_MHz": 0.152}, "H6": {"Vzz_1e21_V_per_m2": 2.85, "asymmetry": 0.06, "isotope": "2H", "quadrupole_coupling_size_MHz": 0.197, "highest_NQR_line_MHz": 0.151}, "H7": {"Vzz_1e21_V_per_m2": 2.84, "asymmetry": 0.08, "isotope": "2H", "quadrupole_coupling_size_MHz": 0.197, "highest_NQR_line_MHz": 0.151}, "H8": {"Vzz_1e21_V_per_m2": 2.91, "asymmetry": 0.07, "isotope": "2H", "quadrupole_coupling_size_MHz": 0.201, "highest_NQR_line_MHz": 0.155}, "H9": {"Vzz_1e21_V_per_m2": 3.28, "asymmetry": 0.15, "isotope": "2H", "quadrupole_coupling_size_MHz": 0.227, "highest_NQR_line_MHz": 0.178}, "H10": {"Vzz_1e21_V_per_m2": 3.45, "asymmetry": 0.14, "isotope": "2H", "quadrupole_coupling_size_MHz": 0.238, "highest_NQR_line_MHz": 0.187}, "H11": {"Vzz_1e21_V_per_m2": 2.48, "asymmetry": 0.19, "isotope": "2H", "quadrupole_coupling_size_MHz": 0.172, "highest_NQR_line_MHz": 0.137}, "H12": {"Vzz_1e21_V_per_m2": 2.95, "asymmetry": 0.08, "isotope": "2H", "quadrupole_coupling_size_MHz": 0.204, "highest_NQR_line_MHz": 0.157}, "H13": {"Vzz_1e21_V_per_m2": 2.86, "asymmetry": 0.07, "isotope": "2H", "quadrupole_coupling_size_MHz": 0.198, "highest_NQR_line_MHz": 0.152}, "O": {"Vzz_1e21_V_per_m2": 14.2, "asymmetry": 0.7, "isotope": "17O", "quadrupole_coupling_size_MHz": 8.79, "highest_NQR_line_MHz": 2.45}, "N": {"Vzz_1e21_V_per_m2": -7.57, "asymmetry": 0.29, "Vzz_axis": "at 71° to the line to its nearest atom, an H", "isotope": "14N", "quadrupole_coupling_size_MHz": 3.74, "highest_NQR_line_MHz": 3.07}}}, "ground_state": {"method": "r²SCAN+rVV10", "program": "dft", "energy_above_hull_meV_per_atom": 157, "magnetic_order": "none"}, "notes_on_the_results": {"notes": ["By Löwdin's projections, N's p orbital along the axis of Vzz holds 1.67 electrons, and the two across it 1.28 each on average. These counts move charge from anions to cations, so they compare only between sites with like neighbours, and to about 0.03 electron. In our tests such counts followed large changes of a gradient, but not always those of about 10%."]}, "run_times": {"this_property": ["r²SCAN+rVV10 single point with electric field gradients (58 atoms, 80 k-points): 23 s on 16 vCPUs (AMD EPYC).", "r²SCAN+rVV10 single point (58 atoms, 80 k-points): 34 s on 16 vCPUs (AMD EPYC).", "Together these used 15 vCPU-minutes."]}}